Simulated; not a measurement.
{"formula": "Zr2Ti3Si4", "space_group": "P2_1/c", "property": "orbital make-up of the electronic states", "method": {"name": "r²SCAN, with Löwdin's projections of the states", "program": "our DFT code", "known_error": "In our tests on 61 crystals, our DFT code and VASP agreed within 0.05 eV on a centre and 1 point on a share nine times in ten, but another choice of orbitals often changes a share by 10 to 60% of itself, and typically moves a centre by 0.1 eV, or by 0.3 for an early metal's d and 0.7 for a metal's p."}, "notes": ["Our DFT code projects the states on free atoms' orbitals, made orthogonal by Löwdin's method, and our own script averages over energy, so counts and shares are approximate.", "A shell's centre is the mean energy of the middle 80% of its filled states, over all its element's atoms, and its marks are the means around their 10% and 90% points. Its count includes its share of the bonds, so a formally empty shell has one too.", "Energies are from the Fermi level, and states are counted down to −17 eV. A shell may have gaps between its marks, so its centre is a mean and needn't be a level. Weight in a distant band can pull a mark far out, and the centre too.", "Densities of states are of both spins, and are converged to about 5%, except beside narrow peaks and in dips. Those at the Fermi level are averaged over about 0.1 eV, so beside a steep edge they take in its tail.", "The rest of the states lies in shells that aren't named, such as most elements' outer s, or in no orbital, as between the atoms. Most metals' empty p shells aren't projected on, so their neighbours' counts and shares take in part of that weight."], "values": {"filled_shells": {"Zr 4d": {"electrons_per_atom": 3.2, "centre_eV": -2.1, "lower_mark_eV": -6.1, "upper_mark_eV": -0.3}, "Ti 3d": {"electrons_per_atom": 3.0, "centre_eV": -1.56, "lower_mark_eV": -4.8, "upper_mark_eV": -0.2}, "Si 3p": {"electrons_per_atom": 3.0, "centre_eV": -3.04, "lower_mark_eV": -5.9, "upper_mark_eV": -1.4}}, "states_at_the_fermi_level_per_eV_per_atom": 0.56, "mean_states_per_eV_per_atom_in_ranges_from_the_fermi_level": {"−1.5 to 0 eV": 0.66, "−0.3 to 0 eV": 0.74, "0 to 0.3 eV": 0.45, "0 to 1.5 eV": 0.42}, "shares_at_the_fermi_level_percent": {"Ti 3d": 58, "Zr 4d": 27, "Si 3p": 7, "the rest": 7}, "states_at_the_fermi_level_per_eV_per_atom_of_its_element": {"Zr 4d": 0.69, "Ti 3d": 0.98, "Si 3p": 0.092}}, "structure": {"cell": {"a": 6.823, "b": 6.817, "c": 6.637, "beta": 109}, "sites": [["Zr", "4e", 0.3081, 0.1722, 0.4346], ["Ti", "2a", 0, 0, 0], ["Ti", "4e", 0.2483, 0.677, 0.2539], ["Si", "4e", 0.0065, 0.1252, 0.6302], ["Si", "4e", 0.4214, 0.5359, 0.6402]], "relaxed_in": "r²SCAN", "starting_structure": "a calculated one from the Alexandria database"}, "ground_state": {"method": "r²SCAN", "program": "our DFT code", "energy_above_hull_meV_per_atom": 0, "magnetic_order": "none"}, "notes_on_the_results": {"notes": ["Within 1.5 eV of the Fermi level the density of states, per eV and atom and averaged over about 0.1 eV, is highest (0.91) at −0.40 eV. It stays above half of that from −1.13 to +0.13 eV. Within 1.5 eV of the Fermi level it is lowest (0.19) at +0.60 eV."]}, "run_times": {"this_property": ["Our DFT code, r²SCAN single point with density of states (18 atoms, 180 k-points, 1,100-point k-mesh for the density of states): 58 s on 16 vCPUs (AMD EPYC)."]}}